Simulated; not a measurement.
{"formula": "La4Sb3Te", "space_group": "I4/mmm", "property": "electric field gradients and quadrupole couplings", "method": {"name": "r²SCAN+rVV10", "program": "dft", "known_error": "In our tests on 74 crystals, 83 quadrupole couplings of various elements lay typically 10% from the measured ones, and within 25% four times in five, though small ones can be far off."}, "notes": ["The gradients are for atoms at rest. Vzz is the tensor's principal value of largest size. A coupling is the size of eQVzz/h, for the isotope's tabulated quadrupole moment Q (Stone, IAEA, INDC(NDS)-0833, 2021). A site's number counts its element's sites in the structure's order.", "Spin–orbit coupling is left out, which can move the gradients at and beside Sb and Te. In our tests it moved some heavy elements' by next to nothing, and Bi's in Bi₂Se₃ by over half."], "caution": "Some of these results are doubtful; see the notes after them.", "structure": {"cell": {"a": 6.511, "c": 13.018}, "sites": [["La", "4c", 0, 0.5, 0], ["La", "4e", 0, 0, 0.2466], ["Sb", "2a", 0, 0, 0], ["Sb", "4d", 0, 0.5, 0.25], ["Te", "2b", 0, 0, 0.5]], "relaxed_in": "r²SCAN+rVV10", "starting_structure": "a calculated one from the Alexandria database"}, "values": {"sites": {"La1": {"Vzz_1e21_V_per_m2": 5.84, "asymmetry": 0.08, "isotope": "139La", "quadrupole_coupling_size_MHz": 29.1, "highest_NQR_line_MHz": 6.23}, "La2": {"Vzz_1e21_V_per_m2": 3.07, "asymmetry": 0.0, "isotope": "139La", "quadrupole_coupling_size_MHz": 15.3, "highest_NQR_line_MHz": 3.28}, "Sb1": {"Vzz_1e21_V_per_m2": -3.48, "asymmetry": 0.0, "Vzz_axis": "along c (towards a neighbouring La)", "isotope": "121Sb", "quadrupole_coupling_size_MHz": 45.7, "highest_NQR_line_MHz": 13.7}, "Sb2": {"Vzz_1e21_V_per_m2": 0.7, "asymmetry": 0.0, "Vzz_axis": "along c (towards a neighbouring La)", "isotope": "121Sb", "quadrupole_coupling_size_MHz": 9.18, "highest_NQR_line_MHz": 2.75}, "Te": {"Vzz_1e21_V_per_m2": 0.58, "asymmetry": 0.0}}}, "ground_state": {"method": "r²SCAN+rVV10", "program": "dft", "energy_above_hull_meV_per_atom": 0, "magnetic_order": "none"}, "notes_on_the_results": {"notes": ["At Sb2, a coarser mesh of k-points changes the gradient by 12%.", "By Löwdin's projections, Sb1's p orbital along the axis of Vzz holds 1.31 electrons, and the two across it 1.30 each on average; Sb2's p orbital along the axis of Vzz holds 1.30 electrons, and the two across it 1.31 each on average. These counts move charge from anions to cations, so they compare only between sites with like neighbours, and to about 0.03 electron. In our tests an imbalance of under 0.2 electron followed the gradient poorly.", "At La1, La2 and Te, a coarser mesh of k-points may change the gradient by up to a quarter, or by 0.04 × 10²¹ V/m² where it is small."]}, "run_times": {"this_property": ["r²SCAN+rVV10 single point with electric field gradients, 2 runs (8 atoms): 17 s (800 k-points) and 20 s (1,600 k-points) on 16 vCPUs (AMD EPYC).", "r²SCAN+rVV10 single point (8 atoms, 392 k-points): 35 s on 4 vCPUs (AMD EPYC).", "Together these used 12 vCPU-minutes."]}}